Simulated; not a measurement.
{"formula": "KAsOF4", "space_group": "P2_1/c", "property": "orbital make-up of the electronic states", "method": {"name": "r²SCAN, with Löwdin's projections of the states", "program": "our DFT code", "known_error": "In our tests on 61 crystals, our DFT code and VASP agreed within 0.05 eV on a centre and 1 point on a share nine times in ten, but another choice of orbitals often changes a share by 10 to 60% of itself, and typically moves a centre by 0.1 eV, or by 0.3 for an early metal's d and 0.7 for a metal's p."}, "notes": ["Our DFT code projects the states on free atoms' orbitals, made orthogonal by Löwdin's method, and our own script averages over energy, so counts and shares are approximate.", "A shell's centre is the mean energy of the middle 80% of its filled states, over all its element's atoms, and its marks are the means around their 10% and 90% points. Its count includes its share of the bonds, so a formally empty shell has one too.", "What a shell has below the lowest energy that is counted, as in the 2s bands of N, O and F, is left out, so its count can be short.", "Energies are from the valence-band top, and states are counted down to −12 eV, or −17 for K 3p and As 4s. A shell may have gaps between its marks, so its centre is a mean and needn't be a level. Weight in a distant band can pull a mark far out, and the centre too.", "The shares of the highest filled and the lowest empty state are means over any states that are degenerate with them. Those within 0.3 eV can differ, since a flatter band nearby can outweigh that state.", "The rest of the states lies in shells that aren't named, such as most elements' outer s, or in no orbital, as between the atoms. Most metals' empty p shells aren't projected on, so their neighbours' counts and shares take in part of that weight.", "The remaining notes are on the crystal's structure and ground state.", "The gap of a halide in r²SCAN is typically 25 to 35% too narrow, by our tests."], "structure": {"cell": {"a": 5.148, "b": 5.732, "c": 14.287, "beta": 109.79}, "sites": [["K", "4e", 0.1566, 0.1315, 0.1504], ["As", "4e", 0.4808, 0.1207, 0.418], ["O", "4e", 0.3111, 0.1112, 0.5088], ["F", "4e", 0.2455, 0.5789, 0.8367], ["F", "4e", 0.2845, 0.6585, 0.52], ["F", "4e", 0.2681, 0.157, 0.8481], ["F", "4e", 0.3426, 0.6116, 0.1684]], "relaxed_in": "r²SCAN", "starting_structure": "a measured one from the Crystallography Open Database"}, "values": {"filled_shells": {"K 3p": {"electrons_per_atom": 6.0, "centre_eV": -10.04, "lower_mark_eV": -10.2, "upper_mark_eV": -9.9}, "As 4s": {"electrons_per_atom": 0.6, "centre_eV": -9.4, "lower_mark_eV": -10.3, "upper_mark_eV": -8.0}, "As 4p": {"electrons_per_atom": 1.0, "centre_eV": -5.45, "lower_mark_eV": -6.1, "upper_mark_eV": -3.8}, "O 2p": {"electrons_per_atom": 4.9, "centre_eV": -1.8, "lower_mark_eV": -6.0, "upper_mark_eV": -0.1}, "F 2p": {"electrons_per_atom": 5.6, "centre_eV": -2.96, "lower_mark_eV": -5.8, "upper_mark_eV": -1.7}}, "shares_within_0.3_eV_of_the_valence_band_top_percent": {"O 2p": 86, "F 2p": 13, "the rest": 1}, "shares_within_0.3_eV_of_the_conduction_band_bottom_percent": {"As 4s": 34, "F 2p": 24, "O 2p": 9, "As 4p": 1, "the rest": 33}, "shares_of_the_highest_filled_state_percent": {"O 2p": 86, "F 2p": 13, "the rest": 1}, "shares_of_the_lowest_empty_state_percent": {"As 4s": 31, "F 2p": 22, "O 2p": 8, "As 4p": 1, "the rest": 39}}, "ground_state": {"method": "r²SCAN", "program": "our DFT code", "energy_above_hull_meV_per_atom": 0, "magnetic_order": "none"}, "notes_on_the_results": {"notes": ["The highest energy at which K 3p holds most of the states is −9.98 eV, and the next band begins 0.05 eV above that."]}, "run_times": {"this_property": ["Our DFT code, r²SCAN single point with density of states (28 atoms, 75 k-points, 550-point k-mesh for the density of states): 62 s on 16 vCPUs (AMD EPYC)."]}}